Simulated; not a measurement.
{"material": "amorphous SiO₂/largely crystalline HfO₂ with an oxide layer of 75% Th and 25% B", "family": "dipole layers between amorphous silica and largely crystalline hafnia", "design": {"dopant": "B", "codopant": "Th", "share": 75}, "added_cations_1e14_per_cm2": {"B": 1.81, "Th": 5.44}, "method": "Learned potentials made this structure. NEP89 quenched the two films, and PET-MAD relaxed them, and then, with every mass set to 25 u, melted the middle of the stack at 5000 K, held it at 3200 K for 4.5 ps, cooled it to 1400 K in 9 ps and then to 100 K, and relaxed it. r²SCAN at 500 eV (PAW, Γ point, dipole correction) then relaxed it for up to 12 steps, towards 0.12 eV/Å. Atoms tagged 0 stayed where the potentials put them, and those tagged 2 moved as one body. The undoped stacks' and crystalline oxides' values were calculated beforehand in the DFT code, with the same PAW files. A threshold shift is the vacuum step of a blank, which is the same stack with a layer of HfO₂, less this stack's.", "check_against_measurements": "This method missed its check: for six elements, differences between mean shifts were 0.32 V off, where 0.25 was allowed and predicting no change gives 0.44. That supports a large change's direction, and not its size. The other quantities are unchecked. No measured shift was compared for B. No measured shift was compared for Th.", "limits": "There is no silicon channel, gate metal or fixed charge, and the layer was put at the interface by hand. The potentials have no explicit long-range electrostatics. PET-MAD's energies favour large dipoles more than r²SCAN's do, so it probably exaggerates differences between layers. The slab's free faces can set its gap. The melt's height is fixed by an assumed volume for each oxide, which the added thickness mostly repeats.", "note": "This is one small glass. Its step scatters from glass to glass by 0.6 to 1.2 V, depending on the layer, so only the mean of many is a prediction. A state's shares are as the DFT code divides it among the atoms, and another division would give other shares.", "zero_of_the_shifts": "The blank only adds HfO₂ to HfO₂, which should shift nothing, yet its vacuum step lies 0.26 ± 0.05 V from that of the stack with no layer, for an unknown cause. So the zero of these shifts is unsure by about that much, and those from the blank were mostly more negative than the measured ones.", "threshold_shift_of_all_cells_V": {"mean": -0.376, "standard_error": 0.064, "cells": 128, "mean_from_the_stack_with_no_layer": -0.111}, "r2SCAN": {"vacuum_step_hafnia_less_silica_eV": -1.556, "slab_gap_eV": 4.258, "highest_filled_state_shares": {"O": 0.95, "Si": 0.0, "Hf": 0.03, "Th": 0.01, "B": 0.0}, "lowest_empty_state_shares": {"O": 0.4, "Si": 0.0, "Hf": 0.59, "Th": 0.01, "B": 0.0}, "threshold_shift_V": 0.54, "largest_force_left_eV_per_angstrom": 0.082, "dopants": {"B": {"effective_coordination_number": 2.96, "oxygen_bond_angstrom": 1.379, "share_of_its_oxygens_on_Si": 0.17, "share_of_its_oxygens_on_Hf": 0.33}, "Th": {"effective_coordination_number": 5.73, "oxygen_bond_angstrom": 2.362, "share_of_its_oxygens_on_Si": 0.32, "share_of_its_oxygens_on_Hf": 0.68}}, "Si_O_Si_bridges": 43, "oxygens_on_one_Si": 10, "O_O_bonds": 0}, "structure_from_the_learned_potentials": {"cell_angstrom": [10.5, 10.5, 30.0], "elements": "O Si O O O Si Si Si Si O O Si O O O O Si O O O O O O Si O Si O O O O O Si O O O O Si O O Si O O Si O Si Si O O O Si Si Si Si O Si Si O Si O O O Si Si O O O O O O O O O O Hf O O O Hf Hf Hf O O O Hf O O O O Hf Hf Hf Hf O Hf Hf O O O O O Hf Hf O O O Hf Hf Hf O O O O O O O Hf O O O O O O O Hf O O Hf Hf Hf O O Hf O O O O Hf O O O O O O Hf O O O O O O O O Th O O O B Th Th Th Th O O O Th O B", "tags": "10011101111111000001100011010111011110101011100001010001110100000111000122221112212121111111212211222121222122221112111221121212211122112211221211111111111111111111111", "positions_angstrom": [[5.736, 0.955, 11.132], [4.524, 10.298, 6.097], [1.972, 4.996, 6.643], [3.442, 0.121, 10.076], [0.17, 5.582, 13.137], [0.969, 4.429, 12.297], [3.104, 3.962, 7.214], [8.069, 6.283, 11.408], [6.379, 0.21, 12.401], [0.763, 8.415, 10.751], [8.302, 1.917, 17.197], [0.691, 9.259, 12.155], [4.4, 2.54, 9.669], [9.077, 2.353, 10.688], [4.598, 0.019, 7.735], [3.506, 0.895, 5.434], [0.924, 6.164, 7.108], [7.426, 4.479, 6.49], [9.435, 8.549, 8.807], [8.323, 6.744, 12.935], [0.562, 0.638, 14.974], [1.912, 10.171, 7.039], [0.801, 6.593, 8.678], [9.848, 1.529, 6.442], [3.417, 1.869, 12.039], [9.496, 1.361, 18.137], [3.828, 8.836, 5.873], [9.683, 10.238, 18.099], [4.62, 3.964, 6.546], [2.394, 5.16, 11.943], [4.758, 4.853, 10.981], [10.398, 7.558, 9.656], [3.237, 8.404, 8.392], [10.45, 8.303, 13.335], [6.729, 6.964, 10.868], [0.476, 6.949, 17.406], [4.214, 1.388, 10.754], [7.57, 10.186, 7.69], [8.394, 8.073, 17.216], [2.565, 8.672, 6.917], [7.939, 0.733, 12.515], [9.697, 3.078, 6.848], [9.772, 6.795, 13.661], [6.11, 9.118, 12.241], [5.581, 8.071, 11.095], [2.15, 1.126, 6.317], [9.974, 0.565, 7.755], [9.91, 5.659, 6.724], [6.497, 2.114, 7.078], [4.66, 4.123, 9.547], [7.138, 0.727, 6.507], [9.016, 0.862, 11.282], [8.919, 4.444, 7.196], [8.658, 4.427, 8.815], [4.135, 9.626, 9.02], [9.157, 3.944, 10.337], [5.388, 8.893, 9.727], [3.891, 5.778, 12.034], [6.092, 4.233, 8.692], [0.176, 4.274, 10.847], [2.488, 2.455, 7.213], [8.942, 10.105, 8.573], [6.124, 3.7, 7.149], [1.508, 7.546, 6.434], [8.492, 1.073, 5.662], [8.052, 4.666, 11.298], [8.489, 10.494, 10.056], [9.354, 6.698, 10.524], [3.309, 4.565, 8.679], [6.03, 0.002, 5.561], [0.724, 1.404, 5.584], [5.727, 0.625, 16.972], [3.55, 2.804, 22.748], [5.3, 3.92, 23.029], [0.054, 5.33, 22.547], [5.294, 5.291, 24.498], [9.166, 6.244, 19.459], [5.343, 8.342, 19.283], [7.253, 4.944, 19.854], [7.053, 1.337, 24.139], [7.051, 0.08, 22.557], [9.314, 1.502, 19.761], [1.799, 0.041, 24.511], [6.982, 9.468, 16.543], [7.048, 8.054, 22.74], [6.823, 7.046, 19.68], [0.364, 1.952, 17.498], [6.872, 2.437, 14.896], [3.762, 10.423, 17.048], [0.14, 10.303, 20.362], [0.078, 5.114, 20.354], [1.798, 2.82, 18.607], [3.539, 5.331, 22.548], [3.423, 0.312, 20.53], [8.804, 3.919, 23.032], [8.797, 5.294, 24.499], [0.179, 8.511, 19.441], [5.321, 4.636, 20.718], [8.806, 0.041, 24.509], [5.301, 0.042, 24.512], [5.298, 9.172, 23.039], [3.446, 5.289, 20.41], [3.548, 0.08, 22.555], [1.873, 9.235, 17.156], [0.053, 2.804, 22.75], [3.544, 6.582, 24.133], [1.801, 3.921, 23.036], [8.618, 8.201, 19.206], [0.052, 0.082, 22.551], [0.047, 8.056, 22.743], [5.304, 2.484, 24.559], [1.793, 7.734, 24.562], [8.789, 4.127, 20.912], [3.876, 7.008, 19.503], [5.246, 9.49, 20.936], [3.552, 1.335, 24.139], [4.88, 1.601, 20.397], [7.004, 9.629, 18.822], [7.687, 4.901, 17.784], [1.803, 2.484, 24.566], [5.299, 7.732, 24.561], [8.517, 10.29, 15.504], [1.87, 9.446, 21.012], [7.046, 6.584, 24.128], [0.285, 4.351, 18.478], [7.043, 5.33, 22.543], [1.921, 7.702, 18.572], [8.799, 9.172, 23.035], [0.053, 1.333, 24.139], [9.642, 4.01, 15.768], [1.596, 6.413, 20.199], [9.544, 5.475, 17.091], [7.055, 2.805, 22.745], [8.794, 7.734, 24.56], [1.672, 1.273, 19.928], [1.857, 3.902, 20.736], [1.797, 9.172, 23.036], [3.546, 8.055, 22.749], [3.177, 1.785, 17.579], [3.072, 6.509, 17.045], [1.797, 5.292, 24.51], [8.802, 2.485, 24.566], [8.772, 9.497, 20.88], [0.047, 6.586, 24.133], [5.077, 8.554, 17.243], [4.185, 7.326, 11.495], [10.352, 0.173, 11.888], [4.864, 5.008, 16.756], [6.769, 2.982, 19.223], [9.632, 6.798, 15.26], [3.591, 9.619, 18.95], [6.363, 8.293, 15.069], [2.53, 1.167, 13.871], [3.207, 4.506, 18.436], [2.07, 9.749, 12.773], [4.506, 2.277, 15.074], [5.665, 1.844, 14.532], [6.951, 0.957, 20.357], [9.307, 2.029, 14.991], [10.39, 9.001, 16.074], [4.431, 7.496, 15.178], [5.632, 0.71, 13.737], [4.326, 5.916, 13.586], [3.573, 9.768, 15.173], [6.096, 3.012, 17.076], [1.001, 3.058, 13.184], [3.714, 5.344, 17.383]]}, "structure_after_r2SCAN": {"cell_angstrom": [10.5, 10.5, 30.0], "elements": "O Si O O O Si Si Si Si O O Si O O O O Si O O O O O O Si O Si O O O O O Si O O O O Si O O Si O O Si O Si Si O O O Si Si Si Si O Si Si O Si O O O Si Si O O O O O O O O O O Hf O O O Hf Hf Hf O O O Hf O O O O Hf Hf Hf Hf O Hf Hf O O O O O Hf Hf O O O Hf Hf Hf O O O O O O O Hf O O O O O O O Hf O O Hf Hf Hf O O Hf O O O O Hf O O O O O O Hf O O O O O O O O Th O O O B Th Th Th Th O O O Th O B", "tags": "10011101111111000001100011010111011110101011100001010001110100000111000122221112212121111111212211222121222122221112111221121212211122112211221211111111111111111111111", "positions_angstrom": [[5.673, 0.984, 11.175], [4.524, 10.298, 6.097], [1.972, 4.996, 6.643], [3.419, 0.121, 10.058], [0.149, 5.764, 13.128], [0.904, 4.564, 12.308], [3.104, 3.962, 7.214], [8.032, 6.32, 11.365], [6.338, 0.211, 12.412], [0.757, 8.433, 10.73], [8.07, 2.192, 17.111], [0.68, 9.333, 12.09], [4.428, 2.527, 9.611], [9.029, 2.395, 10.718], [4.598, 0.019, 7.735], [3.506, 0.895, 5.434], [0.924, 6.164, 7.108], [7.426, 4.479, 6.49], [9.435, 8.549, 8.807], [8.259, 6.839, 12.876], [0.439, 0.826, 14.877], [1.912, 10.171, 7.039], [0.801, 6.593, 8.678], [9.848, 1.529, 6.442], [3.306, 1.96, 11.93], [9.289, 1.7, 18.037], [3.828, 8.836, 5.873], [9.558, 10.587, 18.057], [4.62, 3.964, 6.546], [2.354, 5.221, 11.949], [4.718, 4.835, 10.988], [10.396, 7.56, 9.647], [3.237, 8.404, 8.392], [10.372, 8.451, 13.268], [6.691, 6.982, 10.812], [0.302, 7.256, 17.31], [4.171, 1.411, 10.718], [7.57, 10.186, 7.69], [8.237, 8.398, 17.127], [2.565, 8.672, 6.917], [7.91, 0.702, 12.481], [9.697, 3.078, 6.848], [9.694, 6.956, 13.608], [6.033, 9.124, 12.235], [5.546, 8.085, 11.059], [2.15, 1.126, 6.317], [9.974, 0.565, 7.755], [9.91, 5.659, 6.724], [6.497, 2.114, 7.078], [4.658, 4.12, 9.542], [7.138, 0.727, 6.507], [8.982, 0.888, 11.261], [8.919, 4.444, 7.196], [8.658, 4.427, 8.815], [4.135, 9.626, 9.02], [9.121, 3.979, 10.347], [5.413, 8.931, 9.702], [3.867, 5.819, 12.004], [6.092, 4.233, 8.692], [0.126, 4.342, 10.869], [2.488, 2.455, 7.213], [8.942, 10.105, 8.573], [6.124, 3.7, 7.149], [1.508, 7.546, 6.434], [8.492, 1.073, 5.662], [8.014, 4.7, 11.309], [8.47, 10.516, 10.039], [9.334, 6.706, 10.498], [3.309, 4.565, 8.679], [6.03, 0.002, 5.561], [0.724, 1.404, 5.584], [5.532, 0.947, 16.897], [3.323, 3.173, 22.604], [5.073, 4.29, 22.885], [-0.174, 5.7, 22.404], [5.067, 5.661, 24.354], [8.962, 6.517, 19.267], [5.142, 8.647, 19.173], [7.029, 5.251, 19.716], [6.826, 1.707, 23.995], [6.824, 0.45, 22.413], [9.106, 1.88, 19.651], [1.572, 0.41, 24.367], [6.812, 9.789, 16.447], [6.821, 8.424, 22.596], [6.622, 7.349, 19.588], [0.108, 2.298, 17.295], [6.767, 2.657, 14.744], [3.58, 10.713, 16.934], [-0.082, 10.621, 20.19], [-0.13, 5.407, 20.205], [1.589, 3.119, 18.402], [3.312, 5.701, 22.404], [3.204, 0.649, 20.389], [8.577, 4.288, 22.888], [8.57, 5.663, 24.355], [-0.055, 8.781, 19.357], [5.105, 4.958, 20.606], [8.579, 0.411, 24.365], [5.074, 0.411, 24.368], [5.071, 9.541, 22.895], [3.227, 5.587, 20.269], [3.32, 0.449, 22.411], [1.676, 9.554, 17.112], [-0.174, 3.174, 22.606], [3.317, 6.952, 23.989], [1.574, 4.291, 22.892], [8.406, 8.495, 19.113], [-0.175, 0.451, 22.407], [-0.18, 8.425, 22.599], [5.077, 2.854, 24.415], [1.566, 8.104, 24.419], [8.561, 4.468, 20.778], [3.679, 7.307, 19.38], [5.037, 9.837, 20.805], [3.325, 1.704, 23.995], [4.644, 1.945, 20.243], [6.811, 9.923, 18.703], [7.427, 5.225, 17.63], [1.576, 2.853, 24.422], [5.071, 8.101, 24.417], [8.4, 10.599, 15.472], [1.654, 9.788, 20.856], [6.818, 6.954, 23.984], [0.091, 4.65, 18.332], [6.816, 5.7, 22.4], [1.71, 8.01, 18.48], [8.572, 9.542, 22.891], [-0.174, 1.702, 23.995], [9.38, 4.324, 15.688], [1.386, 6.707, 20.091], [9.326, 5.806, 16.996], [6.828, 3.174, 22.601], [8.567, 8.103, 24.416], [1.465, 1.59, 19.721], [1.638, 4.213, 20.602], [1.569, 9.542, 22.892], [3.319, 8.424, 22.605], [2.897, 2.077, 17.303], [2.869, 6.817, 16.923], [1.57, 5.662, 24.366], [8.575, 2.854, 24.422], [8.548, 9.845, 20.745], [-0.18, 6.955, 23.989], [4.922, 8.826, 17.142], [4.137, 7.336, 11.378], [10.366, 0.254, 11.811], [4.652, 5.336, 16.588], [6.529, 3.314, 19.067], [9.486, 7.039, 15.193], [3.453, 9.958, 18.829], [6.262, 8.562, 15.01], [2.414, 1.294, 13.776], [3.016, 4.795, 18.281], [2.059, 9.807, 12.712], [4.394, 2.434, 14.826], [5.595, 1.982, 14.404], [6.717, 1.288, 20.19], [9.228, 2.319, 14.922], [10.234, 9.289, 15.975], [4.348, 7.682, 15.127], [5.661, 0.739, 13.777], [4.312, 6.042, 13.539], [3.422, 9.984, 15.1], [5.968, 3.355, 16.884], [0.861, 3.22, 13.236], [3.508, 5.648, 17.245]]}, "run_times": ["melt and quench of 2 cells with the learned potential PET-MAD, 64 runs (167 atoms): 2,367 to 5,486 s each on 4 vCPUs (AMD EPYC, Intel Xeon).", "r²SCAN relaxation, 128 runs (167 atoms): 151 to 1,305 s each on 16 vCPUs (AMD EPYC, Intel Xeon).", "HSE06 single point, 4 runs (167 atoms): 779 to 1,494 s each on 16 vCPUs (AMD EPYC, Intel Xeon)."]}